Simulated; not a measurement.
{"material": "amorphous In₆₅Ge₂₂Hf₁₃ oxide", "nominal_atomic_percent": {"Ge": 8.22, "Hf": 4.86, "In": 24.3, "O": 62.62}, "how_its_cells_were_made": "The learned potential PET-MAD-S 1.6 cooled 6 melts of about 99 atoms (starting temperature 3400 to 3900 K) at 75 to 86 K/ps, with its pressure corrected to DFT's, to 45% of their starting temperature, and then to 300 K in a few ps. VASP, in r²SCAN+rVV10 without spin, then relaxed each glass's atoms and volume at 0 K. Springs kept the hot anions from pairing. So fast a quench leaves more disorder than a real glass has, and the composition may really crystallise or unmix.", "cell": "Number 5 of 6. One cell's values scatter about the glass's.", "atoms_in_the_cell": {"Ge": 8, "Hf": 5, "In": 24, "O": 62}, "structure": {"method": "A learned potential's quench, last relaxed in r²SCAN+rVV10 by our DFT code.", "cubic_cell_side_angstrom": 10.869, "positions_angstrom": {"Ge": [[2.13, 4.12, 6.51], [8.31, 8.06, 4.43], [1.23, 10.28, 5.35], [9.95, 9.58, 6.96], [0.91, 9.11, 1.71], [10.31, 6.32, 2.33], [7.12, 4.91, 2.42], [10.49, 1.69, 10.48]], "Hf": [[10.27, 2.03, 7.15], [7.27, 4.18, 7.58], [4.92, 3.72, 9.75], [7.65, 7.33, 7.77], [10.47, 7.69, 10.21]], "In": [[5.68, 5.54, 5.07], [6.63, 10.71, 7.03], [4.28, 6.15, 7.97], [2.52, 5.24, 3.65], [3.09, 1.04, 8.21], [8.69, 4.78, 10.37], [2.51, 2.73, 0.71], [6.92, 7.64, 0.11], [9.96, 5.07, 5.16], [3.98, 8.65, 5.74], [4.71, 2.6, 2.74], [8.13, 2.47, 4.22], [9.2, 10.49, 2.0], [0.94, 4.6, 9.26], [4.42, 10.22, 0.34], [6.99, 2.02, 0.53], [4.98, 7.63, 2.68], [3.05, 6.58, 0.24], [6.31, 10.77, 3.89], [2.0, 9.02, 8.48], [3.14, 10.81, 3.16], [7.86, 10.21, 9.78], [4.76, 2.54, 6.01], [0.44, 2.33, 3.27]], "O": [[0.7, 7.31, 1.56], [2.58, 9.41, 1.54], [3.48, 7.95, 7.56], [5.61, 4.46, 3.23], [1.65, 7.51, 9.91], [2.28, 10.43, 6.87], [1.23, 5.12, 5.33], [0.28, 8.83, 5.84], [1.53, 0.83, 4.26], [10.64, 9.5, 0.4], [2.51, 9.32, 4.46], [2.66, 2.42, 6.63], [4.54, 5.66, 9.96], [10.72, 8.86, 8.44], [10.23, 3.4, 10.22], [6.03, 6.5, 6.92], [8.6, 8.43, 6.21], [0.04, 9.76, 3.03], [9.69, 7.02, 3.9], [8.55, 2.7, 7.58], [6.72, 1.65, 2.63], [6.93, 3.29, 9.58], [9.25, 6.45, 0.92], [6.1, 0.42, 10.4], [8.58, 5.6, 6.7], [7.75, 9.42, 0.87], [6.55, 6.4, 1.69], [3.42, 6.31, 2.19], [4.53, 1.27, 4.32], [0.25, 1.23, 8.9], [0.19, 4.9, 2.97], [8.14, 9.59, 3.64], [9.46, 1.54, 2.84], [10.22, 5.9, 9.33], [7.34, 0.96, 5.38], [8.31, 4.59, 3.68], [10.11, 2.93, 5.14], [5.05, 3.25, 0.8], [6.89, 7.12, 4.2], [6.59, 8.99, 8.35], [5.17, 4.09, 7.75], [2.45, 3.23, 2.84], [3.7, 4.39, 5.37], [3.23, 2.62, 9.58], [3.69, 1.08, 1.49], [4.88, 8.12, 0.38], [2.48, 5.16, 7.89], [4.18, 6.94, 4.55], [5.76, 9.56, 5.54], [1.98, 4.7, 0.15], [8.53, 8.02, 9.6], [5.0, 9.72, 2.65], [3.07, 10.4, 9.61], [0.74, 1.62, 0.97], [10.57, 0.28, 6.16], [8.92, 0.95, 0.03], [7.32, 5.79, 9.11], [0.51, 3.68, 7.4], [7.82, 3.91, 1.17], [8.7, 10.64, 7.85], [6.62, 3.67, 5.68], [5.11, 1.16, 7.53]]}}, "density": {"method": "The volume that VASP's r²SCAN+rVV10 gave after the learned potential's quench.", "known_error": "It was 4% from the measured density (root mean square) in 45 oxide glasses and dense films.", "g_per_cm3": 6.75}, "thermal_conductivity": {"method": "Calculated by the harmonic theory of Allen and Feldman, in r²SCAN+rVV10 without spin, by our plane-wave PAW DFT code. That relaxed the cell's atoms again at its volume, to 0.003 eV/Å, and found its force constants by perturbation theory, at 500 eV and Γ. They were interpolated to 4×4×4 wavevectors, with the long-ranged forces of the Born charges. A mode's diffusivity sums its couplings to the others by the heat flux, and we gave that sum's delta function a Gaussian's standard deviation of 1 meV, which is four spacings of the lower half of the modes. The modes have Bose–Einstein statistics, and the structure is frozen at every temperature. Anharmonicity, the long free paths of sound waves, any electrons' heat and a film's interfaces are left out.", "known_error": "It usually reads low, and it failed its check on films. For about 55 bulk oxide glasses at room temperature, it gave a median 0.8 of the measured value, and 0.65 to 1.1 for eight in ten. About a quarter of those were measured as diffusivities, which we multiplied by our own heat capacities. For 19 oxide and nitride films the median was 0.8 too, but that range was 0.5 to 1.6, and it predicted the changes between one laboratory's films no better than assuming none. In–Zn and In–Ga–Zn oxides read 0.45 to 0.75, and no oxide of Hf or Zr could be checked. Other temperatures are nearly unchecked, and the cold values can be much lower still, as Si₃N₄'s was at 100 K.", "at_300_k_w_per_m_k": 0.722, "along_x_y_and_z_at_300_k_w_per_m_k": [0.691, 0.705, 0.77], "by_temperature_w_per_m_k": {"100 K": 0.412, "150 K": 0.537, "200 K": 0.622, "250 K": 0.681, "300 K": 0.722, "400 K": 0.773, "500 K": 0.8, "600 K": 0.816}}, "dielectric_response": {"method": "Perturbation theory in r²SCAN+rVV10 by our DFT code, on a shifted 2×2×2 mesh, with the ions' part from the harmonic modes at Γ. One soft mode can dominate that part in a cell.", "known_error": "These weren't themselves checked against measurements. In 356 oxide cells both constants were a median 2% above those of a method in VASP, whose static constant erred by about 25% against measured oxides. That one was 1.6 to 1.8 times too high for five of nine films with much La or Zr, and only 0.4 to 0.6 of the four highest measured constants, those of Nb₂O₅, SrTa₂O₆, LaLuO₃ and a bismuth borate.", "electronic_dielectric_constant": 4.15, "static_dielectric_constant": 16.5, "mean_born_charges_e": {"Ge": 3.57, "Hf": 4.84, "In": 3.32, "O": -2.14}}, "run_times": ["r²SCAN+rVV10 relaxation, perturbation theory with a field and Allen–Feldman sums in our DFT code (99 atoms): 748 s on 16 vCPUs (AMD EPYC)."]}